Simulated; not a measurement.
{"formula": "CaMnIrSi2", "space_group": "I-4m2", "property": "magnetic moments under pressure", "method": {"name": "r²SCAN, from cells of slightly less and more volume with the shape and atoms relaxed, at 0 K", "program": "dft", "known_error": "In our tests of r²SCAN on three strongly magnetic metals, the net moment's fall with pressure was within 12% of the measured one in two of them, but three times too small in YFe₂, and in 29 crystals whose d ln m/d ln V was 1 or more, another meta-GGA found no magnetic order in half, and typically differed by a factor of two in the rest."}, "notes": ["The values leave out spin–orbit coupling.", "The remaining notes are on the crystal's structure and ground state.", "r²SCAN can give a metal moments that are too large, or that the real one lacks, and can choose the wrong order."], "structure": {"cell": {"a": 3.988, "c": 10.387}, "sites": [["Ca", "2a", 0, 0, 0], ["Mn", "2c", 0, 0.5, 0.25], ["Ir", "2d", 0, 0.5, 0.75], ["Si", "4e", 0, 0, 0.3803]], "relaxed_in": "r²SCAN", "starting_structure": "a calculated one from the Alexandria database"}, "values": {"log_moment_slope_with_log_volume": 0.89, "hydrostatic_bulk_modulus_GPa": 124}, "ground_state": {"method": "r²SCAN", "program": "dft", "energy_above_hull_meV_per_atom": 0, "magnetic_order": "ferromagnetic"}, "notes_on_the_results": {"notes": ["With 2% less and more volume (steps of 0.02 in ln V), and the shape and atoms relaxed, in the same magnetic order, the pressure changes by +2.62 and −2.35 GPa, which is a bulk modulus of 124 GPa. Each 1% of volume changes a by 0.33% and c by 0.34%.", "The integral of the spin density's size, which is 0.76 μB per atom, changes by −1.75% when squeezed and by +1.80% when stretched, so d ln m/d ln V is 0.89. The net moment changes by −0.018 and +0.020 μB per formula unit."]}, "run_times": {"this_property": ["r²SCAN relaxation in a fixed cell, 5 runs (5 atoms, 1,125 k-points, spin-polarised): from 9 s (3 steps) to 16 s (1 step) on 16 vCPUs, summing to 63 s."]}}